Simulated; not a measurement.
{"step": "Ta(NH)I2* + H* → Ta(NH)I* + HI*", "face": "ε-TaN(10-11)", "about": "Part of a network of reactions for the thermal atomic layer deposition of TaN on itself. The slab was cut from the crystal at rev-vdW-DF2's lattice (a = 5.210, c = 2.913 Å), and is 9.2 Å thick, with its lowest 58% of atoms held and N outermost. In rev-vdW-DF2 it had the lowest surface energy of 12 endings with the film's own formula, of 4 low-index faces that aren't polar, each in its smallest cell. In rev-vdW-DF2's tests of this slab with Cl, CO and an adatom, a finer k-mesh than the energies' moved an energy of adsorption by up to 0.02 eV (0.7%), a wider cell (where the site was the same) by 0.006 eV (0.3%), and more held layers by 0.03 eV (1.1%), where the percentages are of those energies' mean size. Vibrations are taken on a rigid slab, so by the reduced mass the stretch of a bond to one of its N, other than H's, can be a quarter or more too low. The film is taken to be this form of the crystal, though it may grow in another, or be amorphous.", "method": "Plane-wave PAW DFT in our DFT code. rev-vdW-DF2 made the structures and vibrations, from starts that learned potentials proposed, and r²SCAN+rVV10, optB88-vdW and RPBE are single points on those structures. optB88-vdW is close kin to rev-vdW-DF2, so their agreement shows little, and RPBE has no dispersion, so it binds large fragments too weakly. A star marks what is adsorbed. Each fragment is alone in its cell on a clean face, where a film that grows is crowded and rough. Energies are electronic, with no zero-point energy unless they say so. The slab is Ta48N48, with its lowest 56 atoms held, in a cell of 1.12 nm² by 25 Å, with a dipole correction. Its k-mesh is 2×2 shifted for structures and 3×3 shifted for energies, which are extrapolated from a Gaussian smearing of 0.2 eV. Each energy had a search for lower electronic states. rev-vdW-DF2's also tested for a magnet, and the other methods have spin only where it found one. Wavenumbers are with the slab held still, so by the reduced mass the stretch of a bond to one of its atoms is too low, by up to about half where that atom is much the lighter. Reactants and products are each at their lowest found, and apart, from runs that aren't among those timed here. Atoms count as bonded within 1.22 times the sum of their covalent radii plus 0.1 Å, and hollows of different stacking aren't told apart.", "search": "The learned potential PET-MAD began 36 scans and 80 guesses with the bonds half made, and refined the lowest. DFT tried 1 of the lowest paths, and a lower one may exist. Moves between sites and conformers are taken to be faster than the step. One calculator jumped between all these structures, which is the likely cause of any warning on its trajectory's energy.", "known_errors": ["Against 15 barriers of small molecules on Ru, Rh, Ir and NiAl, derived from measurements (three are those of functionals that match molecular beams, one of them RPBE), the mean absolute error was 0.41 eV (46% of the mean size) in rev-vdW-DF2, 0.50 (55%) in r²SCAN+rVV10, 0.35 (39%) in optB88-vdW and 0.16 (18%) in RPBE. On average rev-vdW-DF2 put the 7 from the gas 0.56 eV (77%) too low, the 5 splittings on the surface 0.29 eV (31%) too low and the 3 recombinations 0.28 eV (22%) too high. In rev-vdW-DF2, 29 differences between them of over 0.2 eV (0.87 on average) were 58% off, and 86% had the right sign. So rev-vdW-DF2 missed our pass mark (0.2 eV and 25%, with differences under 50% off and 85% right in sign). RPBE met it. Trends between faces are barely tested. No measured case had a halogen, a precursor or a large ligand, or was on Mo or a silicide.", "In all 26 whole reactions that were checked against tabulated enthalpies (of metal halides, carbonyls and RuO₄), all four methods put the way from the gaseous precursor to the film too far uphill, by a mean 1.6 to 1.9 eV a molecule (47% to 57% of the mean size). Their spread doesn't show this error, and how it's shared among the steps is unknown.", "A random 162 steps were searched again on PET-MAD alone, about three times as hard and from another seed. In rev-vdW-DF2 its top was over 0.1 eV lower (about 14% of a typical barrier) in 24, and that much higher in 11. Only 10 of the lower ones were converged saddles that lead to the products, and those were at most 0.5 eV lower.", "As a test of the program alone, VASP made r²SCAN+rVV10 single points on the same structures for 1099 steps of smaller fragments without spin. Its barriers differed from our DFT code's by a mean 0.004 eV (0.6% of their mean size), and by at most 0.03."], "outcome": "On the lowest proposed path DFT found no saddle, and its products relaxed straight back to the reactants. The path may rise further, so the barrier is a lower bound for it. The top is no stationary point: DFT relaxed it with its reacting coordinates held where PET-MAD's path was highest, and with springs on any other bond within the adsorbate that was about to part.", "top_above_the_reactants_eV": {"rev-vdW-DF2": 2.73, "r²SCAN+rVV10": 2.97, "optB88-vdW": 2.84, "RPBE": 2.68, "range": "0.29 eV, 10% of their mean size (0.24 eV without RPBE)"}, "reaction_energy_eV": {"rev-vdW-DF2": 2.42, "r²SCAN+rVV10": 2.6, "optB88-vdW": 2.45, "RPBE": 2.2, "range": "0.40 eV, 17% of their mean size (0.18 eV without RPBE)", "signs": "agree"}, "rates": {"about": "By transition-state theory, at kT/h over the highest in free energy of the top and the two sides, with no tunnelling, diffusion or count of equivalent paths. Where two fragments meet, a constant is per site, and is to be multiplied by both coverages. The adsorbate's atoms vibrate harmonically on a rigid slab, with imaginary modes and those under 50 cm⁻¹ raised to that, which understates the entropy of what is loosely bound.", "°C": [200, 300, 400], "forward": {"rev-vdW-DF2_zero_point_change_to_the_top_eV": -0.04, "rev-vdW-DF2_prefactor_over_the_top_at_300_°C_per_s": "2.5e+12", "log10_rate_constant_per_s": {"rev-vdW-DF2": [-16.2, -11.2, -7.7], "r²SCAN+rVV10": [-18.8, -13.3, -9.5], "optB88-vdW": [-17.5, -12.2, -8.5], "RPBE": [-15.7, -10.8, -7.3], "range": [3.1, 2.5, 2.2], "range_without_RPBE": [2.6, 2.1, 1.8]}}, "backward": {"rev-vdW-DF2_zero_point_change_to_the_top_eV": 0.01, "rev-vdW-DF2_prefactor_over_the_top_at_300_°C_per_s": "1.2e+12", "log10_rate_constant_per_s": {"rev-vdW-DF2": [8.7, 9.3, 9.7], "r²SCAN+rVV10": [8.2, 8.8, 9.3], "optB88-vdW": [7.8, 8.5, 9.1], "RPBE": [6.9, 7.8, 8.4], "range": [1.8, 1.5, 1.3], "range_without_RPBE": [0.9, 0.8, 0.6]}}}, "in_rev-vdW-DF2": {"apart": {"Ta(NH)I2*": "Ta to 1 N and 4 Ta; I to 1 Ta; N to 2 Ta", "H*": "H to 2 Ta", "Ta(NH)I*": "Ta to 1 N and 4 Ta; N to 2 Ta", "HI*": "I to 2 Ta"}, "along_the_path": {"before": {"eV_against_the_top_on_the_structures_mesh": -1.55, "parting_Ta1–I2_Å": 3.46, "forming_I2–H6_Å": 3.89, "bonded": "Ta to 2 N and 4 Ta; I to 2 Ta; N to 2 Ta; H to 1 N"}, "top": {"eV_against_the_top_on_the_structures_mesh": 0.0, "parting_Ta1–I2_Å": 4.86, "forming_I2–H6_Å": 1.77, "bonded": "Ta to 2 N and 4 Ta; I to 1 Ta; N to 2 Ta; H to 1 N"}}, "at_the_top": {"bonds_to_the_slab_Å": {"Ta1–N(s)": [1.97, 2.11], "Ta1–Ta(s)": [2.81, 3.07, 3.1, 3.4], "I2–Ta(s)": [2.86], "N4–Ta(s)": [2.16, 2.39], "H6–N(s)": [1.24]}, "own_bonds_Å": {"Ta1–I3": 2.66, "Ta1–N4": 2.01, "N4–H5": 1.02, "I2–H6": 1.77}, "bader_charge_e": 0.16, "bader_charges_e": {"Ta1": 1.78, "I2": -0.39, "I3": -0.49, "N4": -1.44, "H5": 0.39, "H6": 0.3}, "work_function_eV": {"clean": 4.28, "with_it": 4.39}, "d_band_centre_of_the_bonded_atoms_when_clean_eV": 0.92, "largest_move_of_a_slab_atom_Å": 0.2, "wavenumbers_cm-1": "39i 19 35 55 66 110 120 164 209 236 432 569 658 661 693 956 1026 3408", "structure_Å": "Ta1 0.00 0.00 1.06; I2 -3.06 3.59 2.22; I3 -0.48 0.67 3.59; N4 1.63 -1.17 0.89; H5 2.06 -1.68 1.66; H6 -1.66 3.87 1.16; Ta(s) -1.55 0.23 -1.28; Ta(s) 0.49 -2.45 -0.78; Ta(s) 0.39 2.80 -0.83; N(s) 0.52 0.76 -0.84; Ta(s) 2.64 0.14 -0.50; N(s) -1.13 -1.35 0.18; Ta(s) -2.81 2.81 -0.52; N(s) -1.07 3.88 0.07"}}, "run_times": ["a search for a fragment's poses with the learned potential PET-MAD (101 atoms): 845 s on 16 vCPUs (Intel Xeon).", "a search for a step's saddles with the learned potential PET-MAD (102 atoms): 1,529 s on 16 vCPUs (AMD EPYC).", "rev-vdW-DF2 search for a saddle and its ends in our DFT code, with the learned potential PET-MAD choosing the steps (102 atoms): 2,144 s on 16 vCPUs (AMD EPYC).", "rev-vdW-DF2 relaxation of a slab in our DFT code (96 atoms): 72 s on 16 vCPUs (AMD EPYC).", "rev-vdW-DF2 single point on a slab in our DFT code, with a search for lower electronic states, 3 runs (96 to 102 atoms): 51 to 1,104 s each on 16 vCPUs (AMD EPYC, Intel Xeon).", "r²SCAN+rVV10 single point on a slab in our DFT code, with a search for lower electronic states, 2 runs (96 to 102 atoms): 505 to 514 s each on 16 vCPUs (AMD EPYC, Intel Xeon).", "optB88-vdW single point on a slab in our DFT code, with a search for lower electronic states, 2 runs (96 to 102 atoms): 78 to 202 s each on 16 vCPUs (AMD EPYC, Intel Xeon).", "RPBE single point on a slab in our DFT code, with a search for lower electronic states, 2 runs (96 to 102 atoms): 81 to 153 s each on 16 vCPUs (AMD EPYC, Intel Xeon).", "rev-vdW-DF2 force constants of an adsorbate by finite differences in our DFT code (102 atoms): 957 s on 16 vCPUs (Intel Xeon)."]}